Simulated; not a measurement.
{"formula": "AgSnF5", "space_group": "C2/c", "property": "Seebeck coefficient against doping and temperature", "of": {"carriers": "holes"}, "method": {"name": "Boltzmann equation at a constant relaxation time, on r²SCAN's bands with spin–orbit coupling", "program": "The DFT code and BoltzTraP2 26.3.1", "known_error": "In our only tests with gaps over 1 eV in r²SCAN, on three oxides and TiCoSb, whose gaps reach 2.2 eV, it fell short of all 14 measured coefficients, typically by a third."}, "notes": ["BoltzTraP2 interpolated the bands from 117 k-points that symmetry leaves distinct, and misses further points near the edges by about 1 meV.", "Each mass is that of one parabolic band with as many holes and the same conductivity or Seebeck coefficient.", "The values without an axis are for grains of all orientations side by side. In so low a symmetry the axes are the conductivity's principal ones, which are found anew at each doping and temperature.", "While one sign of carrier conducts, the coefficient depends on how the relaxation time changes with energy, and not on its length. The second set of values has scattering in proportion to the density of states, which in doped crystals missed measurements by more, nearly always falling short, and sometimes had the wrong sign.", "Doping only moves the Fermi level in the static crystal's bands, which is crude at 10²¹ per cm³. Phonon drag and polarons are left out, and whether the crystal can be so doped or so heated isn't calculated.", "The remaining notes are on the crystal's structure and ground state.", "r²SCAN puts Cu's and Ag's filled d levels too high, so such a compound's gap is typically 1 to 2 eV too narrow, and can close."], "caution": "Some of these results are doubtful; see the notes after them.", "values": {"net_doping_per_cm3": [1e+18, 1e+19, 1e+20, 1e+21], "seebeck_coefficient_microvolt_per_K": {"300 K": [811, 613, 415, 222], "600 K": [862, 663, 465, 266], "900 K": [876, 683, 484, 285]}, "seebeck_coefficient_with_scattering_by_density_of_states_microvolt_per_K": {"300 K": [760, 562, 366, 189], "600 K": [871, 673, 475, 281], "900 K": [573, 699, 503, 305]}, "seebeck_coefficient_by_axis_microvolt_per_K": {"best conducting": {"300 K": [804, 605, 407, 214], "600 K": [847, 649, 450, 250], "900 K": [855, 660, 461, 260]}, "second": {"300 K": [796, 598, 400, 208], "600 K": [852, 654, 456, 257], "900 K": [922, 730, 531, 333]}, "third": {"300 K": [857, 659, 461, 261], "600 K": [900, 701, 503, 304], "900 K": [859, 668, 469, 268]}}, "conductivity_over_relaxation_time_1e18_per_ohm_m_s": {"300 K": [0.0017, 0.017, 0.16, 1.5], "600 K": [0.0011, 0.011, 0.11, 1.1], "900 K": [0.00093, 0.0093, 0.093, 0.9]}, "conductivity_over_relaxation_time_by_axis_1e18_per_ohm_m_s": {"best conducting": {"300 K": [0.0027, 0.027, 0.26, 2.4], "600 K": [0.0017, 0.017, 0.17, 1.6], "900 K": [0.0013, 0.013, 0.13, 1.2]}, "second": {"300 K": [0.0014, 0.014, 0.14, 1.2], "600 K": [0.00089, 0.0089, 0.089, 0.85], "900 K": [0.00084, 0.0084, 0.084, 0.84]}, "third": {"300 K": [0.0009, 0.009, 0.09, 0.91], "600 K": [0.00084, 0.0084, 0.084, 0.83], "900 K": [0.00069, 0.0069, 0.069, 0.66]}}, "fermi_level_below_the_valence_band_top_eV": {"300 K": [-0.19, -0.13, -0.07, -0.01], "600 K": [-0.43, -0.31, -0.19, -0.07], "900 K": [-0.68, -0.5, -0.32, -0.14]}, "conductivity_mass_in_electron_masses": {"300 K": [17, 17, 17, 19], "600 K": [25, 25, 25, 26], "900 K": [30, 30, 30, 31]}, "seebeck_mass_in_electron_masses": {"300 K": [12, 12, 12, 12], "600 K": [8.6, 8.6, 8.6, 8.3], "900 K": [6.7, 6.7, 6.7, 6.5]}, "highest_power_factor_over_relaxation_time_1e10_W_per_m_K2_s": {"300 K": 7.4, "600 K": 7.7, "900 K": 7.3}, "doping_at_that_power_factor_per_cm3": {"300 K": 1e+21, "600 K": 1e+21, "900 K": 1e+21}, "seebeck_coefficient_at_that_power_factor_microvolt_per_K": {"300 K": 222, "600 K": 266, "900 K": 285}, "gap_of_these_bands_eV": 1.76}, "structure": {"cell": {"a": 9.198, "b": 6.723, "c": 8.168, "beta": 113.83}, "sites": [["Ag", "4e", 0, 0.4852, 0.25], ["Sn", "4a", 0, 0, 0], ["F", "4e", 0, 0.0305, 0.25], ["F", "8f", 0.0453, 0.2842, 1.003], ["F", "8f", 0.2248, 0.0605, 0.6089]], "relaxed_in": "r²SCAN", "starting_structure": "a calculated one from the Alexandria database"}, "ground_state": {"method": "r²SCAN", "program": "dft", "energy_above_hull_meV_per_atom": 2, "magnetic_order": "none"}, "notes_on_the_results": {"notes": ["The holes are so heavy that they may hop rather than move in bands, which the calculation assumes.", "The bands have a gap of 1.76 eV, against a gap of 1.84 eV without spin–orbit coupling.", "Within 0.3 eV of their top, the valence bands have maxima at Γ (one valley) and at Γ (one valley, 0.21 eV lower).", "At 900 K and light doping, the undoped crystal's own electrons and holes shrink the second set's values, which then hang on the gap.", "The highest power factor is sought among the dopings of 10¹⁷ to 10²¹ per cm³ that give the coefficient the carriers' own sign, and leave the Fermi level within 0.5 eV of the gap. At 300, 600 and 900 K it is still rising at one of those limits."]}, "run_times": {"this_property": ["r²SCAN+SOC single point with band energies, 3 runs (14 atoms, 48 k-points): from 10 s (bands at 14 k-points) to 21 s (bands at 55 k-points) on 16 vCPUs, summing to 43 s.", "BoltzTraP2, band interpolation and Boltzmann transport (14 atoms, 11 bands, 117 irreducible k-points): 4 s on 4 vCPUs (AMD EPYC).", "BoltzTraP2, band interpolation and search for valleys (14 atoms, 11 bands, 117 irreducible k-points): 2 s on 4 vCPUs (AMD EPYC).", "Together these used 12 vCPU-minutes."]}}